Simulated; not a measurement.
{"series": "Al(CH3CH(CH2)CH3)* + H* → Al* + CH3CH(CH3)CH3* (CH3CH(CH2)CH3 is isobutyl, C4H9), on the clean faces of conductors", "what_changes": "the face", "about": "These values are gathered from the members' own records, and the series may have further members that aren't given here. A pair of members is compared in the methods that have both. The methods disagree on it if two put it in opposite orders, each by more than any stated margin, and it's otherwise too close to tell if one is within that margin. Signs are counted likewise. A percentage is null where the mean size is within the margin. Agreement between methods doesn't show that they're right.", "quantities": [{"quantity": "the reaction's energy, in eV", "methods_and_checks": ["Plane-wave PAW DFT. rev-vdW-DF2 made the structures and vibrations, from starts that learned potentials proposed, and r²SCAN+rVV10, optB88-vdW and RPBE are single points on those structures. optB88-vdW is close kin to rev-vdW-DF2, so their agreement shows little, and RPBE has no dispersion, so it binds large fragments too weakly. A star marks what is adsorbed. Each fragment is alone in its cell on a clean face, where a film that grows is crowded and rough. Energies are electronic, with no zero-point energy unless they say so. Against 9 binding energies of H, O and small molecules on Ru, Rh and Ir, derived from measurements, the mean absolute error was 0.33 eV (29% of the mean size) in rev-vdW-DF2, 0.49 (43%) in r²SCAN+rVV10, 0.33 (29%) in optB88-vdW and 0.29 (25%) in RPBE. In rev-vdW-DF2, all of them were too strong. RPBE's error is mostly that of NH₃ and two alkanes, which it binds too weakly or not at all. In rev-vdW-DF2, 7 differences between them of over 0.2 eV (0.61 on average) were 25% off, and 100% had the right sign. So rev-vdW-DF2 missed our pass mark (0.2 eV and 25%, with differences under 50% off and 85% right in sign). Trends between faces are barely tested. No measured case had a halogen, a precursor or a large ligand, or was on Mo or a compound. In all 26 whole reactions that were checked against tabulated enthalpies (of metal halides, carbonyls and RuO₄), all four methods put the way from the gaseous precursor to the film too far uphill, by a mean 1.6 to 1.9 eV a molecule (47% to 57% of the mean size). Their spread doesn't show this error, and how it's shared among the steps is unknown."], "members": [{"member": "Al₃Sc(111)", "rev-vdW-DF2": 0.12, "r²SCAN+rVV10": 0.21, "optB88-vdW": 0.12, "RPBE": 0.04}, {"member": "Al₃Ta(110)", "rev-vdW-DF2": -0.65, "r²SCAN+rVV10": -0.6, "optB88-vdW": -0.65, "RPBE": -0.78}, {"member": "Al₃Ti(110)", "rev-vdW-DF2": -0.05, "r²SCAN+rVV10": 0.02, "optB88-vdW": -0.07, "RPBE": -0.28}, {"member": "CoAl(110)", "rev-vdW-DF2": 0.73, "r²SCAN+rVV10": 0.87, "optB88-vdW": 0.68, "RPBE": 0.95}, {"member": "D0₂₃-ZrAl₃(110)", "rev-vdW-DF2": -0.14, "r²SCAN+rVV10": -0.13, "optB88-vdW": -0.15, "RPBE": -0.29}, {"member": "IrAl(110)", "rev-vdW-DF2": 0.64, "r²SCAN+rVV10": 0.77, "optB88-vdW": 0.62, "RPBE": 0.9}, {"member": "NiAl(100)", "rev-vdW-DF2": 0.27, "r²SCAN+rVV10": 0.28, "optB88-vdW": 0.34, "RPBE": 0.35}, {"member": "NiAl(110)", "rev-vdW-DF2": 0.52, "r²SCAN+rVV10": 0.82, "optB88-vdW": 0.45, "RPBE": 0.6}, {"member": "Ni₂Al₃(10-11)", "rev-vdW-DF2": 0.13, "r²SCAN+rVV10": 0.23, "optB88-vdW": 0.19, "RPBE": 0.07}, {"member": "RhAl(110)", "rev-vdW-DF2": 0.44, "r²SCAN+rVV10": 0.57, "optB88-vdW": 0.39, "RPBE": 0.67}, {"member": "RuAl(100)", "rev-vdW-DF2": -0.37, "r²SCAN+rVV10": -0.43, "optB88-vdW": -0.36, "RPBE": -0.58}, {"member": "RuAl(110)", "rev-vdW-DF2": 0.24, "r²SCAN+rVV10": 0.42, "optB88-vdW": 0.2, "RPBE": 0.45}, {"member": "γ-TiAl(110)", "rev-vdW-DF2": 0.87, "r²SCAN+rVV10": 1.04, "optB88-vdW": 0.85, "RPBE": 0.69}, {"member": "η₂-CuAl(001)", "rev-vdW-DF2": -0.23, "r²SCAN+rVV10": -0.26, "optB88-vdW": -0.17, "RPBE": -0.19}, {"member": "θ-CuAl₂(001)", "rev-vdW-DF2": -0.51, "r²SCAN+rVV10": -0.44, "optB88-vdW": -0.48, "RPBE": -0.58}, {"member": "θ-CuAl₂(101)", "rev-vdW-DF2": -0.16, "r²SCAN+rVV10": 0.0, "optB88-vdW": -0.19, "RPBE": -0.18}], "agreement": {"margin": 0.05, "all methods but RPBE": {"on_each_member's_sign": {"agree": 14, "disagree": 0, "too_close_to_tell": 2}, "on_each_pair's_order": {"agree": 108, "disagree": 1, "too_close_to_tell": 11}}, "all methods": {"on_each_member's_sign": {"agree": 13, "disagree": 0, "too_close_to_tell": 3}, "on_each_pair's_order": {"agree": 101, "disagree": 7, "too_close_to_tell": 12}}, "r²SCAN+rVV10 against rev-vdW-DF2": {"on_each_member's_sign": {"agree": 14, "disagree": 0, "too_close_to_tell": 2}, "on_each_pair's_order": {"agree": 112, "disagree": 0, "too_close_to_tell": 8}, "mean_difference": 0.095, "mean_absolute_difference_as_percent_of_the_mean_size": 28.0, "mean_absolute_difference_in_changes_between_members_as_percent_of_their_mean_size": 19.3}, "optB88-vdW against rev-vdW-DF2": {"on_each_member's_sign": {"agree": 15, "disagree": 0, "too_close_to_tell": 1}, "on_each_pair's_order": {"agree": 113, "disagree": 0, "too_close_to_tell": 7}, "mean_difference": -0.005, "mean_absolute_difference_as_percent_of_the_mean_size": 8.9, "mean_absolute_difference_in_changes_between_members_as_percent_of_their_mean_size": 9.1}, "RPBE against rev-vdW-DF2": {"on_each_member's_sign": {"agree": 14, "disagree": 0, "too_close_to_tell": 2}, "on_each_pair's_order": {"agree": 106, "disagree": 6, "too_close_to_tell": 8}, "mean_difference": -0.000625, "mean_absolute_difference_as_percent_of_the_mean_size": 37.1, "mean_absolute_difference_in_changes_between_members_as_percent_of_their_mean_size": 36.5}}}, {"quantity": "the barrier, as the rise from the reactants to the highest of them, the top and the products, in eV", "methods_and_checks": ["Plane-wave PAW DFT. rev-vdW-DF2 made the structures and vibrations, from starts that learned potentials proposed, and r²SCAN+rVV10, optB88-vdW and RPBE are single points on those structures. optB88-vdW is close kin to rev-vdW-DF2, so their agreement shows little, and RPBE has no dispersion, so it binds large fragments too weakly. A star marks what is adsorbed. Each fragment is alone in its cell on a clean face, where a film that grows is crowded and rough. Energies are electronic, with no zero-point energy unless they say so. Against 15 barriers of small molecules on Ru, Rh, Ir and NiAl, derived from measurements (three are those of functionals that match molecular beams, one of them RPBE), the mean absolute error was 0.41 eV (46% of the mean size) in rev-vdW-DF2, 0.50 (55%) in r²SCAN+rVV10, 0.35 (39%) in optB88-vdW and 0.16 (18%) in RPBE. On average rev-vdW-DF2 put the 7 from the gas 0.56 eV (77%) too low, the 5 splittings on the surface 0.29 eV (31%) too low and the 3 recombinations 0.28 eV (22%) too high. In rev-vdW-DF2, 29 differences between them of over 0.2 eV (0.87 on average) were 58% off, and 86% had the right sign. So rev-vdW-DF2 missed our pass mark (0.2 eV and 25%, with differences under 50% off and 85% right in sign). RPBE met it. Trends between faces are barely tested. No measured case had a halogen, a precursor or a large ligand, or was on Mo or a silicide. In all 26 whole reactions that were checked against tabulated enthalpies (of metal halides, carbonyls and RuO₄), all four methods put the way from the gaseous precursor to the film too far uphill, by a mean 1.6 to 1.9 eV a molecule (47% to 57% of the mean size). Their spread doesn't show this error, and how it's shared among the steps is unknown."], "members": [{"member": "Al₃Sc(111)", "rev-vdW-DF2": 1.96, "r²SCAN+rVV10": 1.99, "optB88-vdW": 2.04, "RPBE": 2.04}, {"member": "Al₃Ta(110)", "note": "The minimum just before the top, with the reactants side by side, lies 0.61 eV below them apart, so the barrier from there is that much higher.", "rev-vdW-DF2": 1.28, "r²SCAN+rVV10": 1.39, "optB88-vdW": 1.34, "RPBE": 1.35}, {"member": "Al₃Ti(110)", "rev-vdW-DF2": 1.73, "r²SCAN+rVV10": 1.8, "optB88-vdW": 1.79, "RPBE": 1.64}, {"member": "CoAl(110)", "rev-vdW-DF2": 1.88, "r²SCAN+rVV10": 1.97, "optB88-vdW": 1.92, "RPBE": 2.03}, {"member": "D0₂₃-ZrAl₃(110)", "rev-vdW-DF2": 1.8, "r²SCAN+rVV10": 1.86, "optB88-vdW": 1.88, "RPBE": 1.77}, {"member": "IrAl(110)", "rev-vdW-DF2": 1.82, "r²SCAN+rVV10": 1.88, "optB88-vdW": 1.88, "RPBE": 1.95}, {"member": "NiAl(100)", "rev-vdW-DF2": 1.84, "r²SCAN+rVV10": 1.85, "optB88-vdW": 1.97, "RPBE": 1.93}, {"member": "NiAl(110)", "rev-vdW-DF2": 1.73, "r²SCAN+rVV10": 1.91, "optB88-vdW": 1.76, "RPBE": 1.85}, {"member": "Ni₂Al₃(10-11)", "rev-vdW-DF2": 1.82, "r²SCAN+rVV10": 1.91, "optB88-vdW": 1.94, "RPBE": 1.86}, {"member": "RhAl(110)", "rev-vdW-DF2": 1.71, "r²SCAN+rVV10": 1.79, "optB88-vdW": 1.75, "RPBE": 1.83}, {"member": "RuAl(100)", "note": "The minimum just before the top, with the reactants side by side, lies 0.62 eV below them apart, so the barrier from there is that much higher.", "rev-vdW-DF2": 1.33, "r²SCAN+rVV10": 1.31, "optB88-vdW": 1.4, "RPBE": 1.26}, {"member": "RuAl(110)", "rev-vdW-DF2": 1.7, "r²SCAN+rVV10": 1.85, "optB88-vdW": 1.74, "RPBE": 1.95}, {"member": "γ-TiAl(110)", "rev-vdW-DF2": 2.19, "r²SCAN+rVV10": 2.3, "optB88-vdW": 2.24, "RPBE": 2.15}, {"member": "η₂-CuAl(001)", "note": "The minimum just before the top, with the reactants side by side, lies 0.19 eV below them apart, so the barrier from there is that much higher.", "rev-vdW-DF2": 1.27, "r²SCAN+rVV10": 1.19, "optB88-vdW": 1.4, "RPBE": 1.36}, {"member": "θ-CuAl₂(001)", "note": "The minimum just before the top, with the reactants side by side, lies 0.14 eV below them apart, so the barrier from there is that much higher.", "rev-vdW-DF2": 1.31, "r²SCAN+rVV10": 1.43, "optB88-vdW": 1.33, "RPBE": 1.34}, {"member": "θ-CuAl₂(101)", "rev-vdW-DF2": 1.55, "r²SCAN+rVV10": 1.69, "optB88-vdW": 1.6, "RPBE": 1.65}], "agreement": {"margin": 0.05, "all methods but RPBE": {"on_each_member's_sign": {"agree": 16, "disagree": 0}, "on_each_pair's_order": {"agree": 89, "disagree": 5, "too_close_to_tell": 26}}, "all methods": {"on_each_member's_sign": {"agree": 16, "disagree": 0}, "on_each_pair's_order": {"agree": 85, "disagree": 13, "too_close_to_tell": 22}}, "r²SCAN+rVV10 against rev-vdW-DF2": {"on_each_member's_sign": {"agree": 16, "disagree": 0}, "on_each_pair's_order": {"agree": 93, "disagree": 1, "too_close_to_tell": 26}, "mean_difference": 0.075, "mean_absolute_difference_as_percent_of_the_mean_size": 5.2, "mean_absolute_difference_in_changes_between_members_as_percent_of_their_mean_size": 24.9}, "optB88-vdW against rev-vdW-DF2": {"on_each_member's_sign": {"agree": 16, "disagree": 0}, "on_each_pair's_order": {"agree": 98, "disagree": 0, "too_close_to_tell": 22}, "mean_difference": 0.0662, "mean_absolute_difference_as_percent_of_the_mean_size": 3.9, "mean_absolute_difference_in_changes_between_members_as_percent_of_their_mean_size": 12.7}, "RPBE against rev-vdW-DF2": {"on_each_member's_sign": {"agree": 16, "disagree": 0}, "on_each_pair's_order": {"agree": 91, "disagree": 5, "too_close_to_tell": 24}, "mean_difference": 0.065, "mean_absolute_difference_as_percent_of_the_mean_size": 5.6, "mean_absolute_difference_in_changes_between_members_as_percent_of_their_mean_size": 33.6}}}]}